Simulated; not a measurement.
{"material": "amorphous SiO₂/largely crystalline HfO₂ with an oxide layer of 50% Sm and 50% V", "family": "dipole layers between amorphous silica and largely crystalline hafnia", "design": {"dopant": "Sm", "codopant": "V", "share": 50}, "added_cations_1e14_per_cm2": {"Sm": 3.63, "V": 3.63}, "method": "Learned potentials made this structure. NEP89 quenched the two films, and PET-MAD relaxed them, and then, with every mass set to 25 u, melted the middle of the stack at 5000 K, held it at 3200 K for 4.5 ps, cooled it to 1400 K in 9 ps and then to 100 K, and relaxed it. r²SCAN in our DFT code at 500 eV (PAW, Γ point, dipole correction) then relaxed it for up to 12 steps, towards 0.12 eV/Å. Atoms tagged 0 stayed where the potentials put them, and those tagged 2 moved as one body. The undoped stacks' and crystalline oxides' values were calculated beforehand in our DFT code, with the same PAW files. A threshold shift is the vacuum step of a blank, which is the same stack with a layer of HfO₂, less this stack's. The learned potential is poor for open 4f shells, so it melted Y in place of Sm, and only the DFT relaxation tells the two apart. There Sm is trivalent, with its 4f electrons held in the core, so their levels are left out of the gap.", "check_against_measurements": "This method missed its check: for six elements, differences between mean shifts were 0.32 V off, where 0.25 was allowed and predicting no change gives 0.44. That supports a large change's direction, and not its size. The other quantities are unchecked. No measured shift was compared for Sm. No measured shift was compared for V.", "limits": "There is no silicon channel, gate metal or fixed charge, and the layer was put at the interface by hand. The potentials have no explicit long-range electrostatics. PET-MAD's energies favour large dipoles more than r²SCAN's do, so it probably exaggerates differences between layers. The slab's free faces can set its gap. The melt's height is fixed by an assumed volume for each oxide, which the added thickness mostly repeats.", "note": "This is one small glass. Its step scatters from glass to glass by 0.6 to 1.2 V, depending on the layer, so only the mean of many is a prediction. A state's shares are as our DFT code divides it among the atoms, and another division would give other shares.", "caution": "Some of these results are doubtful; see the notes after them.", "zero_of_the_shifts": "The blank only adds HfO₂ to HfO₂, which should shift nothing, yet its vacuum step lies 0.26 ± 0.05 V from that of the stack with no layer, for an unknown cause. So the zero of these shifts is unsure by about that much, and those from the blank were mostly more negative than the measured ones. This layer's mean shift is negative from the blank and positive from the stack with no layer, so the calculation doesn't show which way it moves a threshold.", "threshold_shift_of_all_cells_V": {"mean": -0.241, "standard_error": 0.066, "cells": 127, "mean_from_the_stack_with_no_layer": 0.026}, "r2SCAN": {"vacuum_step_hafnia_less_silica_eV": -1.815, "slab_gap_eV": 2.004, "highest_filled_state_shares": {"O": 0.94, "Si": 0.02, "Hf": 0.0, "Sm": 0.03, "V": 0.0}, "lowest_empty_state_shares": {"O": 0.27, "Si": 0.01, "Hf": 0.0, "Sm": 0.02, "V": 0.7}, "threshold_shift_V": 0.539, "largest_force_left_eV_per_angstrom": 0.095, "dopants": {"Sm": {"effective_coordination_number": 4.72, "oxygen_bond_angstrom": 2.29, "share_of_its_oxygens_on_Si": 0.5, "share_of_its_oxygens_on_Hf": 0.28}, "V": {"effective_coordination_number": 3.86, "oxygen_bond_angstrom": 1.713, "share_of_its_oxygens_on_Si": 0.19, "share_of_its_oxygens_on_Hf": 0.5}}, "Si_O_Si_bridges": 41, "oxygens_on_one_Si": 14, "O_O_bonds": 0}, "structure_from_the_learned_potentials": {"cell_angstrom": [10.5, 10.5, 30.0], "elements": "O O O O O O Si O Si Si Si O O O O O Si Si Si O O O O O O Si Si Si O O O Si O O O O Si O O O O Si O O O O Si Si O O Si Si O O Si O O O O O Si Si Si Si O O O Si O O O Si O O Hf O O Hf Hf Hf O O O Hf O O O O Hf O O O Hf O O Hf O O O O Hf O Hf O O Hf O O O O O O Hf Hf Hf O Hf Hf O O O Hf Hf O Hf O O O Hf O Hf O O O O O O O O Hf Hf O O Hf O O O Sm Sm O O Sm V O V O O O O O V O O O V O Sm O", "tags": "010001100100101110101101100111011110100001101111011100001100000110101010222211121121122122122121222111221222211122111111122211121211212121222211111111111111111111111111", "positions_angstrom": [[2.609, 7.785, 8.384], [6.238, 4.698, 12.0], [5.663, 5.964, 8.601], [4.306, 8.141, 6.435], [8.296, 1.01, 6.272], [9.06, 8.349, 11.508], [9.89, 4.562, 11.884], [8.242, 5.737, 7.596], [5.286, 4.387, 8.534], [0.29, 1.138, 17.135], [10.488, 8.053, 6.549], [6.395, 3.799, 7.525], [5.251, 2.378, 12.436], [2.153, 3.563, 5.815], [5.321, 3.549, 9.913], [1.16, 9.822, 9.627], [2.303, 4.882, 11.772], [8.825, 5.439, 6.109], [1.276, 8.247, 9.191], [3.838, 4.085, 7.872], [4.638, 0.581, 10.491], [3.655, 8.735, 11.509], [0.274, 1.742, 6.105], [7.406, 2.35, 10.985], [6.748, 7.349, 12.331], [6.728, 1.001, 6.602], [0.624, 3.317, 6.35], [4.233, 3.003, 13.534], [7.729, 6.865, 9.862], [9.586, 0.646, 10.847], [6.477, 1.127, 8.23], [5.77, 0.2, 9.387], [6.899, 3.385, 17.238], [7.083, 10.321, 10.301], [5.505, 10.079, 12.789], [6.797, 8.0, 7.62], [0.868, 3.556, 9.516], [1.538, 8.068, 6.032], [9.853, 0.628, 8.3], [2.889, 5.972, 6.36], [6.051, 10.086, 6.178], [2.366, 7.791, 11.855], [1.109, 1.961, 9.773], [4.785, 4.361, 5.456], [3.164, 6.3, 12.052], [2.14, 4.347, 10.232], [4.163, 10.275, 11.836], [0.202, 0.631, 9.657], [9.567, 6.902, 5.812], [10.062, 4.091, 10.31], [7.999, 0.844, 11.171], [8.061, 7.095, 11.427], [9.976, 4.324, 5.78], [4.895, 9.647, 8.5], [7.15, 6.618, 8.413], [6.222, 2.207, 5.618], [1.459, 8.306, 13.058], [0.846, 5.174, 12.36], [7.487, 4.775, 5.346], [0.604, 3.731, 7.904], [3.409, 4.463, 6.338], [5.507, 8.925, 7.182], [6.265, 3.812, 5.905], [6.09, 3.271, 11.326], [1.397, 7.457, 10.585], [0.049, 7.833, 8.201], [7.671, 3.8, 14.768], [2.859, 7.511, 6.8], [8.847, 5.773, 11.993], [9.984, 9.557, 6.2], [9.615, 3.314, 12.828], [9.77, 0.587, 6.693], [8.938, 3.547, 22.64], [1.946, 8.798, 22.646], [7.189, 10.212, 23.125], [3.689, 1.152, 24.654], [0.256, 2.473, 20.958], [4.722, 6.392, 17.206], [1.827, 1.191, 20.496], [5.44, 2.299, 24.228], [0.228, 5.18, 20.989], [3.766, 0.312, 21.067], [3.694, 8.843, 24.605], [10.465, 9.392, 19.167], [3.359, 6.35, 18.708], [1.942, 6.076, 22.837], [7.192, 6.402, 24.649], [9.32, 1.676, 16.639], [7.19, 4.961, 23.123], [1.941, 3.548, 22.642], [8.478, 2.874, 19.415], [5.444, 3.545, 22.641], [3.69, 10.211, 23.128], [7.492, 5.42, 20.868], [8.94, 8.796, 22.643], [2.081, 0.721, 14.382], [0.192, 6.402, 24.651], [5.439, 0.824, 22.839], [7.191, 1.153, 24.649], [8.706, 8.049, 19.358], [4.093, 9.595, 19.398], [7.117, 9.211, 17.408], [8.94, 2.299, 24.225], [3.692, 3.594, 24.599], [4.527, 4.48, 17.31], [1.943, 7.547, 24.229], [1.941, 0.826, 22.838], [0.19, 1.154, 24.652], [3.692, 6.4, 24.65], [2.57, 9.574, 15.406], [7.872, 9.024, 14.363], [3.262, 2.457, 19.992], [0.191, 10.213, 23.127], [3.691, 4.961, 23.123], [0.028, 3.776, 19.414], [7.067, 0.964, 15.209], [5.275, 1.781, 20.72], [3.599, 4.243, 19.127], [7.091, 1.022, 21.149], [0.562, 7.59, 19.981], [8.781, 0.161, 19.134], [5.442, 7.548, 24.225], [1.941, 2.299, 24.227], [0.19, 8.844, 24.603], [9.226, 6.458, 20.594], [3.474, 5.121, 20.97], [5.334, 9.588, 15.23], [8.941, 0.823, 22.837], [2.372, 6.76, 20.533], [5.439, 8.796, 22.64], [7.237, 4.475, 19.049], [9.189, 5.314, 18.905], [5.442, 6.073, 22.835], [2.072, 10.072, 19.248], [7.188, 8.845, 24.599], [1.375, 1.617, 16.072], [7.191, 3.596, 24.601], [0.09, 10.418, 20.966], [0.188, 3.595, 24.598], [0.19, 4.963, 23.124], [8.941, 7.548, 24.228], [8.942, 6.075, 22.837], [6.46, 6.472, 18.337], [8.985, 1.365, 20.703], [6.052, 8.763, 19.804], [6.364, 5.864, 15.78], [0.608, 1.774, 18.645], [9.056, 2.011, 14.332], [5.336, 6.145, 13.184], [5.375, 0.749, 18.984], [0.196, 10.0, 17.308], [9.94, 9.105, 13.177], [4.012, 8.81, 15.796], [1.68, 4.338, 18.644], [7.086, 8.167, 18.677], [8.005, 0.544, 12.801], [0.164, 0.548, 13.85], [4.255, 8.592, 17.526], [5.033, 4.112, 14.462], [5.611, 3.557, 19.772], [6.395, 4.177, 15.694], [2.92, 0.464, 12.56], [3.137, 3.858, 12.693], [4.084, 7.135, 15.333], [6.785, 10.215, 14.038], [3.623, 8.156, 20.626], [7.39, 1.053, 17.575], [3.591, 2.01, 14.578]]}, "structure_after_r2SCAN": {"cell_angstrom": [10.5, 10.5, 30.0], "elements": "O O O O O O Si O Si Si Si O O O O O Si Si Si O O O O O O Si Si Si O O O Si O O O O Si O O O O Si O O O O Si Si O O Si Si O O Si O O O O O Si Si Si Si O O O Si O O O Si O O Hf O O Hf Hf Hf O O O Hf O O O O Hf O O O Hf O O Hf O O O O Hf O Hf O O Hf O O O O O O Hf Hf Hf O Hf Hf O O O Hf Hf O Hf O O O Hf O Hf O O O O O O O O Hf Hf O O Hf O O O Sm Sm O O Sm V O V O O O O O V O O O V O Sm O", "tags": "010001100100101110101101100111011110100001101111011100001100000110101010222211121121122122122121222111221222211122111111122211121211212121222211111111111111111111111111", "positions_angstrom": [[2.609, 7.785, 8.384], [6.362, 4.707, 11.979], [5.663, 5.964, 8.601], [4.306, 8.141, 6.435], [8.296, 1.01, 6.272], [9.125, 8.484, 11.455], [9.929, 4.649, 11.846], [8.242, 5.737, 7.596], [5.286, 4.387, 8.534], [0.247, 1.139, 17.109], [10.488, 8.053, 6.549], [6.395, 3.799, 7.525], [5.325, 2.392, 12.454], [2.153, 3.563, 5.815], [5.322, 3.571, 9.928], [1.171, 9.838, 9.616], [2.354, 4.864, 11.726], [8.825, 5.439, 6.109], [1.273, 8.261, 9.18], [3.838, 4.085, 7.872], [4.637, 0.6, 10.482], [3.632, 8.739, 11.45], [0.274, 1.742, 6.105], [7.411, 2.327, 10.936], [6.843, 7.452, 12.273], [6.728, 1.001, 6.602], [0.624, 3.317, 6.35], [4.282, 3.018, 13.526], [7.784, 6.891, 9.835], [9.579, 0.682, 10.834], [6.477, 1.127, 8.23], [5.768, 0.2, 9.379], [6.883, 3.497, 17.201], [7.071, 10.293, 10.292], [5.448, 10.041, 12.771], [6.797, 8.0, 7.62], [0.872, 3.57, 9.504], [1.538, 8.068, 6.032], [9.853, 0.628, 8.3], [2.889, 5.972, 6.36], [6.051, 10.086, 6.178], [2.372, 7.766, 11.812], [1.089, 1.98, 9.792], [4.785, 4.361, 5.456], [3.193, 6.292, 11.952], [2.167, 4.339, 10.196], [4.129, 10.271, 11.797], [0.197, 0.64, 9.656], [9.567, 6.902, 5.812], [10.087, 4.184, 10.278], [7.996, 0.82, 11.146], [8.149, 7.207, 11.366], [9.976, 4.324, 5.78], [4.895, 9.647, 8.5], [7.15, 6.618, 8.413], [6.222, 2.207, 5.618], [1.528, 8.21, 13.082], [0.916, 5.133, 12.366], [7.487, 4.775, 5.346], [0.604, 3.731, 7.904], [3.409, 4.463, 6.338], [5.507, 8.925, 7.182], [6.265, 3.812, 5.905], [6.137, 3.283, 11.314], [1.363, 7.464, 10.573], [0.049, 7.833, 8.201], [7.748, 4.015, 14.784], [2.859, 7.511, 6.8], [8.988, 5.943, 11.993], [9.984, 9.557, 6.2], [9.546, 3.411, 12.755], [9.77, 0.587, 6.693], [8.9, 3.479, 22.604], [1.907, 8.73, 22.611], [7.15, 10.143, 23.09], [3.65, 1.084, 24.618], [0.206, 2.478, 20.917], [4.647, 6.432, 17.186], [1.783, 1.193, 20.472], [5.402, 2.23, 24.192], [0.197, 5.164, 20.955], [3.713, 0.312, 21.054], [3.656, 8.775, 24.57], [10.432, 9.392, 19.14], [3.265, 6.353, 18.69], [1.903, 6.008, 22.802], [7.153, 6.334, 24.614], [9.288, 1.712, 16.643], [7.152, 4.893, 23.088], [1.903, 3.48, 22.607], [8.422, 2.868, 19.378], [5.405, 3.477, 22.606], [3.651, 10.142, 23.093], [7.456, 5.412, 20.86], [8.902, 8.728, 22.608], [2.066, 0.753, 14.351], [0.153, 6.334, 24.616], [5.4, 0.756, 22.804], [7.152, 1.085, 24.614], [8.666, 8.04, 19.333], [4.044, 9.598, 19.395], [7.043, 9.163, 17.373], [8.901, 2.231, 24.189], [3.653, 3.525, 24.564], [4.468, 4.53, 17.279], [1.904, 7.479, 24.194], [1.902, 0.757, 22.803], [0.151, 1.085, 24.616], [3.654, 6.332, 24.614], [2.452, 9.597, 15.406], [7.712, 9.061, 14.43], [3.214, 2.458, 19.969], [0.152, 10.144, 23.092], [3.652, 4.893, 23.088], [-0.025, 3.772, 19.371], [6.979, 1.071, 15.149], [5.212, 1.794, 20.709], [3.532, 4.239, 19.085], [7.045, 1.064, 21.118], [0.519, 7.588, 19.981], [8.746, 0.137, 19.131], [5.403, 7.48, 24.19], [1.902, 2.23, 24.192], [0.151, 8.776, 24.567], [9.206, 6.452, 20.571], [3.427, 5.098, 20.934], [5.198, 9.747, 15.243], [8.902, 0.754, 22.802], [2.334, 6.756, 20.518], [5.4, 8.728, 22.605], [7.188, 4.499, 19.049], [9.144, 5.324, 18.886], [5.403, 6.005, 22.799], [2.026, 10.071, 19.228], [7.15, 8.776, 24.564], [1.311, 1.636, 16.023], [7.152, 3.527, 24.566], [0.054, 10.403, 20.944], [0.149, 3.527, 24.563], [0.152, 4.895, 23.089], [8.903, 7.48, 24.193], [8.903, 6.007, 22.802], [6.377, 6.481, 18.352], [8.943, 1.359, 20.676], [6.022, 8.812, 19.799], [6.306, 5.988, 15.763], [0.573, 1.739, 18.626], [9.046, 2.052, 14.298], [5.387, 6.226, 13.15], [5.295, 0.759, 18.978], [0.137, 10.001, 17.268], [9.939, 8.96, 13.329], [3.924, 8.879, 15.793], [1.62, 4.291, 18.565], [7.034, 8.164, 18.677], [7.951, 0.53, 12.778], [0.166, 0.515, 13.787], [4.162, 8.625, 17.524], [5.08, 4.116, 14.46], [5.566, 3.546, 19.724], [6.427, 4.298, 15.673], [2.899, 0.465, 12.535], [3.221, 3.87, 12.643], [4.035, 7.216, 15.316], [6.705, 10.285, 14.01], [3.595, 8.144, 20.614], [7.285, 1.079, 17.561], [3.582, 2.045, 14.552]]}, "notes_on_the_results": {"known_limit": "Where our DFT code holds a lanthanide's 4f shell in the core, it uses pslibrary's PAW files with an added f projector. That projector was set by agreement with VASP, so a repeat in VASP isn't wholly independent. "}, "run_times": ["melt and quench of 2 cells with the learned potential PET-MAD, 64 runs (168 atoms): 2,203 to 5,305 s each on 4 vCPUs (AMD EPYC, Intel Xeon).", "r²SCAN relaxation in our DFT code, 128 runs (168 atoms): 153 to 782 s each on 16 vCPUs (AMD EPYC, Intel Xeon).", "HSE06 single point in our DFT code, 4 runs (168 atoms): 536 to 917 s each on 16 vCPUs (AMD EPYC)."]}